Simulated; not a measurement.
{"formula": "ErW(CN)8·4H2O", "space_group": "P4/nmm", "property": "band gap and magnetic moments under pressure", "method": {"name": "r²SCAN+rVV10, from cells of slightly less and more volume with the shape and atoms relaxed, at 0 K", "program": "our DFT code", "known_error": "In our tests of r²SCAN on nine mostly stiff crystals without moments, the gap's dE/d ln V was on average 1.0 eV from the measured one and its dE/dP 7 meV per GPa, though a soft crystal's error per GPa can be many times that, and those tests say nothing of a magnet's slopes; none of those tests used our PAW files with 4f in the core."}, "notes": ["Its molecules, chains or layers are only weakly bound to one another, so the modulus, and any slope per GPa, is rough.", "With 4f held in the core, the band edges are those of the other electrons, and the real crystal may have a 4f level between them.", "The values leave out spin–orbit coupling.", "The remaining notes are on the crystal's structure and ground state.", "Er is calculated as trivalent, with its 4f electrons held in the core, so their moment and levels are left out. Its PAW file is pslibrary's, regenerated with an added f projector that was set by agreement with VASP.", "Without a U, the gap in r²SCAN+rVV10 of a compound with moments on an open d shell can be several times too narrow.", "r²SCAN+rVV10 can choose the wrong magnetic order, or give one to a crystal that really has none."], "caution": "The crystal's structure or ground state is in some doubt; see the notes after the results.", "values": {"gap_slope_with_pressure_meV_per_GPa": -29.0, "gap_slope_with_log_volume_eV": 1.1, "least_direct_gap_slope_with_log_volume_eV": 1.08, "log_moment_slope_with_log_volume": null, "hydrostatic_bulk_modulus_GPa": 37.9}, "structure": {"origin_choice": 2, "cell": {"a": 10.393, "c": 7.669}, "sites": [["Er", "2c", 0.25, 0.25, 0.2923], ["W", "2a", 0.75, 0.25, 0], ["C", "8i", 0.25, 0.5529, 0.0807], ["C", "8i", 0.25, 0.6293, 0.772], ["O", "8j", 0.1146, 0.1146, 0.4503], ["N", "8i", 0.25, 0.0522, 0.1301], ["N", "8i", 0.25, 0.5658, 0.6481], ["H", "16k", 0.0433, 0.1501, 0.5181]], "relaxed_in": "r²SCAN+rVV10", "starting_structure": "a measured one from the Crystallography Open Database"}, "ground_state": {"method": "r²SCAN+rVV10", "program": "our DFT code", "energy_above_hull_meV_per_atom": 390, "band_gap_eV": 1.17, "magnetic_order_without_4f_moments": "antiferromagnetic"}, "notes_on_the_results": {"notes": ["With 2% less and more volume (steps of 0.02 in ln V), and the shape and atoms relaxed, in the same magnetic order, the pressure changes by +0.78 and −0.73 GPa, which is a bulk modulus of 37.9 GPa. Each 1% of volume changes a by 0.23% and c by 0.54%.", "The r²SCAN+rVV10 gap changes by −22 meV when squeezed and by +22 meV when stretched, so dE/d ln V is 1.10 eV and dE/dP is −29.0 meV per GPa.", "The gap stays direct, so the least direct gap has nearly the same slope.", "The moments are too weak for a slope, at 0.050 μB per atom. From the squeezed cell to the stretched one, the integral of the spin density's size is 0.049, 0.050 and 0.050 μB per atom.", "The remaining notes are on the crystal's structure and ground state.", "The ground state leaves out spin–orbit coupling, which is strong on W, and can change or remove the moments, and with them the order and any gap."]}, "run_times": {"this_property": ["Our DFT code, r²SCAN+rVV10 relaxation in a fixed cell, 7 runs (120 atoms, 36 k-points, spin-polarised): from 1.9 min (3 steps) to 5.7 min (6 steps) on 16 vCPUs (AMD EPYC), summing to 21 min.", "Our DFT code, r²SCAN+rVV10 single point with band energies, 3 runs (120 atoms, 36 k-points, bands at 23 k-points, spin-polarised): 1.7 to 2.3 min each on 16 vCPUs (AMD EPYC), summing to 6.2 min.", "Together these used 7.3 vCPU-hours."]}}